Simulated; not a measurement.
{"formula": "MnCrTi3(PO4)6", "space_group": "P1", "property": "band gap and magnetic moments under pressure", "method": {"name": "r²SCAN+U (U = 1.7 eV on Mn, 1 eV on Cr and 1.4 eV on Ti), from cells of slightly less and more volume with the shape and atoms relaxed, at 0 K", "program": "dft", "known_error": "In our tests of r²SCAN on nine mostly stiff crystals without moments, the gap's dE/d ln V was on average 1.0 eV from the measured one and its dE/dP 7 meV per GPa, though a soft crystal's error per GPa can be many times that, and those tests say nothing of a magnet's slopes."}, "notes": ["The remaining notes are on the crystal's structure and ground state.", "In our tests on oxides, the gap in r²SCAN with a U missed measured ones by 0.5 eV on average, and was about as often too wide as too narrow.", "r²SCAN+U can choose the wrong magnetic order, or give one to a crystal that really has none.", "With a U, an order of the d orbitals can distort a crystal far more than it really does."], "caution": "Some of these results are doubtful; see the notes after them.", "structure": {"cell": {"a": 8.53, "b": 8.531, "c": 8.533, "alpha": 119.95, "beta": 119.75, "gamma": 90.11}, "sites": [["Mn", "1a", 0, 0, 0], ["Cr", "1a", 0.8544, 0.1483, 0.7139], ["Ti", "1a", 0.1438, 0.853, 0.2916], ["Ti", "1a", 0.3638, 0.6351, 0.7332], ["Ti", "1a", 0.6305, 0.3646, 0.268], ["P", "1a", 0.0267, 0.2459, 0.4914], ["P", "1a", 0.2434, 0.4548, 0.2144], ["P", "1a", 0.4588, 0.9712, 0.2146], ["P", "1a", 0.5425, 0.0317, 0.7881], ["P", "1a", 0.75, 0.5393, 0.784], ["P", "1a", 0.9661, 0.7567, 0.5133], ["O", "1a", 0.0033, 0.8191, 0.3908], ["O", "1a", 0.058, 0.0842, 0.326], ["O", "1a", 0.081, 0.2593, 0.0219], ["O", "1a", 0.1386, 0.719, 0.6495], ["O", "1a", 0.1792, 0.6158, 0.1932], ["O", "1a", 0.2091, 0.4195, 0.6659], ["O", "1a", 0.2617, 0.9391, 0.1808], ["O", "1a", 0.2863, 0.4893, 0.426], ["O", "1a", 0.3801, 0.9893, 0.5656], ["O", "1a", 0.4147, 0.4508, 0.2009], ["O", "1a", 0.4479, 0.7855, 0.0321], ["O", "1a", 0.4848, 0.1367, 0.1975], ["O", "1a", 0.514, 0.8621, 0.7974], ["O", "1a", 0.5518, 0.2167, 0.9673], ["O", "1a", 0.5798, 0.5462, 0.7995], ["O", "1a", 0.6195, 0.0121, 0.4346], ["O", "1a", 0.7056, 0.5034, 0.5718], ["O", "1a", 0.7381, 0.0652, 0.8185], ["O", "1a", 0.7846, 0.5834, 0.3391], ["O", "1a", 0.8175, 0.3818, 0.8131], ["O", "1a", 0.856, 0.2849, 0.3561], ["O", "1a", 0.9132, 0.7353, 0.9745], ["O", "1a", 0.9349, 0.92, 0.6782], ["O", "1a", 0.9963, 0.1873, 0.6216]], "relaxed_in": "r²SCAN+U (U = 1.7 eV on Mn, 1 eV on Cr and 1.4 eV on Ti)", "starting_structure": "a calculated one from the Materials Project"}, "values": {"gap_slope_with_pressure_meV_per_GPa": null, "gap_slope_with_log_volume_eV": null, "least_direct_gap_slope_with_log_volume_eV": null, "log_moment_slope_with_log_volume": 0.37, "hydrostatic_bulk_modulus_GPa": 111}, "ground_state": {"method": "r²SCAN+U", "program": "dft", "energy_above_hull_meV_per_atom": 22, "band_gap_eV": 0.52, "magnetic_order": "ferromagnetic", "kind_of_order_is_decided_in_this_method": false}, "notes_on_the_results": {"notes": ["With 2% less and more volume (steps of 0.02 in ln V), and the shape and atoms relaxed, in the same magnetic order, the pressure changes by +2.26 and −2.18 GPa, which is a bulk modulus of 111 GPa. Each 1% of volume changes a by 0.22%, b by 0.43% and c by 0.43%, and the angles too.", "The r²SCAN+U gap changes by −42 meV when squeezed and by −5 meV when stretched. Those make no single slope. The squeezed side alone gives a dE/d ln V of 2.12 eV and the stretched side −0.23, and neither counts as a result.", "The least direct gap changes by −45 meV when squeezed and by +16 meV when stretched. Those make no single slope. The squeezed side alone gives a dE/d ln V of 2.23 eV and the stretched side 0.80, and neither counts as a result.", "The integral of the spin density's size, which is 0.21 μB per atom, changes by −0.67% when squeezed and by +0.82% when stretched, so d ln m/d ln V is 0.37. The net moment doesn't change.", "The remaining notes are on the crystal's structure and ground state.", "The crystal's relaxation began in space group R3 with 35 atoms in the primitive cell, and didn't keep that symmetry.", "The magnetic order is undecided, since the lowest states are too close to rank with confidence."]}, "run_times": {"this_property": ["r²SCAN+U relaxation in a fixed cell, 11 runs (35 atoms, 108 k-points, spin-polarised): from 2.4 min (1 step) to 11 min (11 steps) on 16 vCPUs (AMD EPYC), summing to 78 min.", "r²SCAN+U single point with band energies, 3 runs (35 atoms, 108 k-points, bands at 49 k-points, spin-polarised): 1.9 to 2.1 min each on 16 vCPUs (AMD EPYC), summing to 6.1 min.", "Together these used 22 vCPU-hours."]}}